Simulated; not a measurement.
{"formula": "Zn", "space_group": "P6_3/mmc", "property": "the optical frequencies, with the atoms that move in each", "method": {"name": "lattice dynamics at Γ, starting from the crystal as relaxed in optB88-vdW", "program": "VASP 6.6.1", "run_in": "optB88-vdW", "as_run": ["VASP calculated the vibrations at Γ from displacements in optB88-vdW, for the relaxed crystal."], "in_general": "The harmonic frequencies at the zone centre of the primitive cell are calculated in the ground state's own method and magnetic order, for a metal or an insulator. They leave out the longitudinal shift, anharmonicity and the rest of the zone, so they can't show that a crystal is stable. Against 15 or more crystals' measurements, r²SCAN's and HSE06's highest frequency was typically 2 or 3% off, more if soft. Our DFT code gives the force constants, or VASP the forces on displaced atoms, from which our own scripts take them. The scripts impose the crystal's symmetry and the acoustic sum rule, and find the modes."}, "notes": ["VASP calculated the vibrations at Γ from displacements in optB88-vdW, for the relaxed crystal."], "structure": {"cell": {"a": 2.608, "c": 5.293}, "sites": [["Zn", "2c", "1/3", "2/3", 0.25]], "relaxed_in": "optB88-vdW", "starting_structure": "a measured one from the Crystallography Open Database"}, "values": {"lowest_optical_vibration_at_Γ_in_cm⁻¹": 51, "highest_vibration_at_Γ_without_the_longitudinal_shift_in_cm⁻¹": 106}, "notes_on_the_results": {"notes": ["Optical vibrations at Γ in cm⁻¹: 51 (×2), 106.", "The root mean square of all the frequencies at Γ, with the three acoustic ones as zero, is 52 cm⁻¹."]}, "run_times": {"this_calculation": ["VASP, optB88-vdW forces in one displaced cell for Γ phonons, 2 runs (2 atoms, 8,125 k-points): 80 to 81 s each on 16 vCPUs (AMD EPYC)."]}}